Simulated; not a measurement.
{"formula": "CrNiPt2", "space_group": "I4/mmm", "property": "relaxed structure and formation energy", "method": {"name": "r²SCAN", "program": "dft", "known_error": "On magnetic metals in our tests, it missed measured formation enthalpies by 0.08 eV per atom and volumes by 2% on average. Its competing phases and elements may have used any of our builds. Put on one zero, their energies agreed within 0.13 meV per atom in nine of ten, but about one magnetic run in fifty ended in another state."}, "notes": ["A learned potential took the relaxation's first steps, and DFT finished it. No distortion of lower symmetry was looked for, except any that an order of spins or orbitals brings, so the crystal may be unstable against one.", "The values with spin–orbit coupling rest on a further run, with no atom moved and the spins started along c. All the others leave it out.", "The hull is built from a list of measured and predicted phases of these elements, in the same method. Most of those were relaxed by a learned potential and then loosely by DFT, which in a few left the potential's cell as it was.", "In our tests the cohesive energies of 22 transition metals missed by 0.4 eV per atom on average, and a compound carries its elements' errors in proportion.", "The states at the Fermi level are averaged over about 0.1 eV.", "The formation energy is relative to antiferromagnetic bcc Cr, ferromagnetic fcc Ni and fcc Pt.", "r²SCAN puts the magnetic metals Cr, Fe and Co too low in energy beside many of their compounds, so one that has been made can seem unstable, most of all where that element is among its competing phases. In our tests, the formation energies of CoSb, Co₂P, Zr₂Co, HfCo₂, FeGe, FeSi and Cr₃Si lay about 0.1 to 0.2 eV per atom above measured ones, but those of Pt's alloys with Cr or Fe (CrPt₃, FePt, FePt₃ and Fe₃Pt) lay about as far below.", "r²SCAN can give a metal moments that are too large, or that the real one lacks, and can choose the wrong order."], "structure": {"cell": {"a": 3.848, "c": 7.393}, "sites": [["Cr", "2a", 0, 0, 0], ["Ni", "2b", 0, 0, 0.5], ["Pt", "4d", 0, 0.5, 0.25]], "relaxed_in": "r²SCAN", "before_relaxation": {"source": "a calculated one from the Alexandria database", "space_group": "I4/mmm", "cell": {"a": 3.844, "c": 7.448}, "sites": [["Cr", "2a", 0, 0, 0], ["Ni", "2b", 0, 0, 0.5], ["Pt", "4d", 0, 0.5, 0.25]]}}, "values": {"formation_energy_eV_per_atom": -0.301, "energy_above_hull_meV_per_atom": 15, "cohesive_energy_eV_per_atom": 5.18, "band_gap_eV": 0.0, "states_at_fermi_level_per_eV_per_atom": 0.94, "unenhanced_sommerfeld_coefficient_mJ_per_K2_per_mol_of_atoms": 2.2, "density_g_per_cm3": 15.19, "volume_Å3_per_atom": 13.69, "magnetic_order": "antiferromagnetic", "kind_of_order_is_decided_in_this_method": true, "net_moment_μB_per_formula_unit": 0.0, "formation_energy_with_spin_orbit_eV_per_atom": -0.291, "band_gap_with_spin_orbit_eV": 0.0, "states_at_fermi_level_with_spin_orbit_per_eV_per_atom": 0.95, "dimensions_of_bonding": 3, "is_polar": false, "nearest_neighbours_Å": {"Cr–Pt": 2.67, "Ni–Pt": 2.67}, "neighbours": {"Cr": "8 Pt at 2.67 Å and 4 Ni at 2.72 Å [cuboctahedron]", "Ni": "8 Pt at 2.67 Å and 4 Cr at 2.72 Å [cuboctahedron]", "Pt": "4 Cr at 2.67 Å, 4 Ni at 2.67 Å and 4 Pt at 2.72 Å [cuboctahedron]"}, "shortest_distances_of_other_pairs_Å": {"Cr–Cr": 3.85, "Ni–Ni": 3.85}, "lowest_mixture_of_other_formulas": [{"formula": "CrPt2", "space_group": "I4/mmm", "share_of_atoms": 0.5, "formation_energy_eV_per_atom": -0.413, "structure_is_from": "our own calculations"}, {"formula": "Ni3Pt", "space_group": "Pm-3m", "share_of_atoms": 0.333, "formation_energy_eV_per_atom": -0.09, "structure_is_from": "the Materials Project"}, {"formula": "CrPt", "space_group": "P4/mmm", "share_of_atoms": 0.167, "formation_energy_eV_per_atom": -0.477, "structure_is_from": "the Materials Project"}], "energy_above_that_mixture_meV_per_atom": 15}, "notes_on_the_results": {"notes": ["Another structure of this formula, one from OQMD in space group P4/mmm, lies 14 meV per atom above the crystal."]}, "run_times": {"relaxation_and_ground_state": ["The learned potential PET-OMat, first guess at the structure, which DFT may not use (4 atoms): 9 s on 4 vCPUs (AMD EPYC).", "r²SCAN single point (4 atoms, 200 k-points, spin-polarised): 30 s on 4 vCPUs (AMD EPYC).", "r²SCAN relaxation (4 atoms, 800 k-points, spin-polarised, 7 steps): 18 s on 4 vCPUs (AMD EPYC).", "r²SCAN relaxation, 3 runs (spin-polarised): from 13 s (4 atoms, 3,888 k-points, 4 steps) to 16 s (8 atoms, 384 k-points, 5 steps) on 16 vCPUs (AMD EPYC), summing to 42 s.", "r²SCAN single point, 10 runs (light settings): from 6 s (4 atoms, 800 k-points) to 44 s (16 atoms, 200 k-points, spin-polarised) on 4 vCPUs (AMD EPYC), summing to 2.5 min.", "r²SCAN single point, 4 runs (spin-polarised): from 18 s (8 atoms, 500 k-points, light settings) to 27 s (8 atoms, 1,944 k-points) on 16 vCPUs (AMD EPYC), summing to 84 s.", "r²SCAN single point with band energies (8 atoms, 1,944 k-points, bands at 298 k-points, spin-polarised): 30 s on 16 vCPUs (AMD EPYC).", "r²SCAN single point with density of states (8 atoms, 216 k-points, 1,728-point k-mesh for the density of states, spin-polarised): 21 s on 16 vCPUs (AMD EPYC).", "r²SCAN+SOC single point with density of states (8 atoms, 216 k-points, 1,728-point k-mesh for the density of states): 48 s on 16 vCPUs (AMD EPYC).", "Together these used 74 vCPU-minutes."]}}